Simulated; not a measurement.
{"formula": "Sr3CaNp2N6", "space_group": "C2/m", "property": "relaxed structure and formation energy", "method": {"name": "r²SCAN", "program": "dft", "known_error": "On compounds of Pa to Cm in our tests, with or without rVV10, it missed over 50 measured formation enthalpies by 0.07 to 0.08 eV per atom and 147 volumes by 2.2% on average."}, "notes": ["A learned potential took the relaxation's first steps, and DFT finished it. No distortion of lower symmetry was looked for, except any that an order of spins or orbitals brings, so the crystal may be unstable against one.", "The values with spin–orbit coupling rest on a further run, with no atom moved and the spins started along c. All the others leave it out. With Pa to Cm we haven't tested the coupling's effect on the formation energy against measurement, and it can differ much between functionals and between programs.", "The hull is built from a list of measured and predicted phases of these elements, in the same method. Most of those were relaxed by a learned potential and then loosely by DFT, which in a few left the potential's cell as it was.", "In our tests the cohesive energies of Th to Cm missed by up to 1 eV per atom.", "A label such as Sr1 counts that element's sites, in the structure's order.", "The formation energy is relative to fcc Sr (ferromagnetic in r²SCAN, unlike the real metal; the moments lower that metal by about 8 meV per Sr atom), fcc Ca, α-Np and N₂ molecules.", "Our list of phases has no other structure of this formula, so none was compared.", "A partly filled 5f shell has several states in r²SCAN, and a calculation can end in one that is up to 0.1 eV per atom above the lowest, with another gap and another ranking of the magnetic orders.", "The moments on neptunium are the spins alone, without the orbital moment, which opposes the spin and is usually as large or larger. The real moments on neptunium, and their order, may be quite different, or they may vanish.", "Neptunium has no stable isotope, so this crystal is radioactive.", "With spin–orbit coupling a gap in r²SCAN is usually too narrow, so it needn't be nearer the real one than the gap without.", "r²SCAN can choose the wrong magnetic order, or give one to a crystal that really has none."], "caution": "Some of these results are doubtful; see the notes after them.", "values": {"formation_energy_eV_per_atom": -1.316, "energy_above_hull_meV_per_atom": 7, "cohesive_energy_eV_per_atom": 5.06, "band_gap_eV": 0.75, "gap_is_direct": true, "least_direct_gap_eV": 0.75, "density_g_per_cm3": 7.25, "volume_Å3_per_atom": 16.44, "magnetic_order": "antiferromagnetic", "kind_of_order_is_decided_in_this_method": true, "net_moment_μB_per_formula_unit": 0.0, "formation_energy_with_spin_orbit_eV_per_atom": -1.336, "band_gap_with_spin_orbit_eV": 0.63, "dimensions_of_bonding": 3, "is_polar": false, "nearest_neighbours_Å": {"Np–N": 2.06, "Ca–N": 2.43, "Sr–N": 2.54}, "neighbours": {"Sr1": "6 N (4 at 2.64 and 2 at 2.77 Å) [SrN₆ octahedron, angles 79 to 101°]", "Sr2": "6 N (1 at 2.54, 4 at 2.73 and 1 at 2.79 Å) [SrN₆ octahedron, uneven bonds, angles 76 to 98°]", "Ca": "6 N (2 at 2.43 and 4 at 2.61 Å) [CaN₆ octahedron, angles 78 to 102°]", "Np": "6 N (2 at 2.06 to 2.10 and 4 at 2.38 to 2.60 Å, the nearest two 174° apart), 2 Ca at 3.51 Å, 5 Sr (1 at 3.54, 2 at 3.61 and 2 at 3.65 Å) and 4 Np (2 at 3.59 and 2 at 3.67 Å) [NpN₆ octahedron, uneven bonds, angles 81 to 101°]", "N1": "2 Np at 2.38 Å, 1 Ca at 2.43 Å and 3 Sr (1 at 2.54 and 2 at 2.73 Å)", "N2": "3 Np (1 at 2.10 and 2 at 2.60 Å) and 3 Sr (2 at 2.73 and 1 at 2.77 Å)", "N3": "1 Np at 2.06 Å, 2 Ca at 2.61 Å and 3 Sr (2 at 2.64 and 1 at 2.79 Å)"}, "shortest_distances_of_other_pairs_Å": {"Sr–Sr": 3.53, "Sr–Ca": 3.53, "Ca–Ca": 3.67}, "lowest_mixture_of_other_formulas": [{"formula": "Sr2NpN3", "space_group": "C2/c", "share_of_atoms": 0.75, "formation_energy_eV_per_atom": -1.275, "structure_is_by_analogy": true}, {"formula": "Ca2NpN3", "space_group": "C2/m", "share_of_atoms": 0.25, "formation_energy_eV_per_atom": -1.465, "structure_is_by_analogy": true}], "energy_above_that_mixture_meV_per_atom": 7}, "structure": {"cell": {"a": 15.186, "b": 3.669, "c": 7.345, "beta": 105.41}, "sites": [["Sr", "2a", 0, 0, 0], ["Sr", "4i", 0.337, 0, 0.6606], ["Ca", "2c", 0, 0, 0.5], ["Np", "4i", 0.3321, 0, 0.1766], ["N", "4i", 0.1655, 0, 0.6167], ["N", "4i", 0.1887, 0, 0.0822], ["N", "4i", 0.4723, 0, 0.2378]], "relaxed_in": "r²SCAN", "before_relaxation": {"source": "a calculated one from the Alexandria database", "space_group": "C2/m", "cell": {"a": 15.43, "b": 3.617, "c": 7.295, "beta": 105.25}, "sites": [["Sr", "2a", 0, 0, 0], ["Sr", "4i", 0.3365, 0, 0.6644], ["Ca", "2c", 0, 0, 0.5], ["Np", "4i", 0.3329, 0, 0.1724], ["N", "4i", 0.1665, 0, 0.6221], ["N", "4i", 0.1856, 0, 0.0635], ["N", "4i", 0.4729, 0, 0.24]]}}, "notes_on_the_results": {"notes": ["Through its 6 N, Sr1 shares edges with 6 Sr, 2 Ca and 4 Np, and corners with 4 Ca and 2 Np. Through its 6 N, Sr2 shares edges with 6 Sr, 2 Ca and 4 Np, and corners with 1 Ca and 5 Np. Through its 6 N, Ca shares edges with 6 Sr, 2 Ca and 4 Np, and corners with 6 Sr. Through its 6 N, Np shares edges with 6 Sr, 2 Ca and 4 Np, and corners with 6 Sr.", "The relaxed crystal is itself among the listed phases, one from Alexandria.", "In its magnetic order, a distortion strains the crystal by up to 0.2% and shifts atoms by up to 0.03 Å, which is averaged out in the structure that is given. Before that averaging, Np has 6 N (2 at 2.06 to 2.10 and 4 at 2.37 to 2.63 Å).", "Its gap is called direct or indirect in the zone of the magnetic cell, which is 4 times as large as the crystal's primitive cell and folds its bands. r²SCAN puts the filled 5f levels of neptunium too high and the empty ones too low, so the real gap may be much wider than r²SCAN's.", "Spin–orbit coupling changes the gap by at most a third, and on average narrows the direct gaps by under a third of the least one, so the bands are taken not to be inverted by it. Its band edges weren't searched for again with spin–orbit coupling, so its gap with that may be too wide."]}, "run_times": {"relaxation_and_ground_state": ["The learned potential PET-OMat, first guess at the structure, which DFT may not use (12 atoms): 10 s on 4 vCPUs (AMD EPYC).", "r²SCAN single point, 6 runs (12 atoms): from 15 s (80 k-points, light settings) to 43 s (80 k-points, spin-polarised, light settings) on 4 vCPUs (AMD EPYC), summing to 3.5 min.", "r²SCAN single point, 28 runs (spin-polarised): from 16 s (24 atoms, 40 k-points, light settings) to 17 min (48 atoms, 24 k-points, light settings) on 16 vCPUs (AMD EPYC), summing to 69 min.", "r²SCAN single point (48 atoms, 72 k-points, spin-polarised): 43 min on 32 vCPUs (Intel Xeon).", "r²SCAN relaxation (12 atoms, 96 k-points, spin-polarised, 10 steps): 1.8 min on 16 vCPUs (AMD EPYC).", "r²SCAN relaxation, 2 runs (spin-polarised): 17 min (24 atoms, 48 k-points, 11 steps) and 58 min (48 atoms, 30 k-points, 8 steps) on 32 vCPUs (AMD EPYC).", "r²SCAN relaxation, with its SCF unconverged, 2 runs (spin-polarised): 1.9 min (24 atoms, 48 k-points) and 7.6 min (48 atoms, 30 k-points) on 16 vCPUs (AMD EPYC).", "r²SCAN single point, with its SCF unconverged (48 atoms, 72 k-points, spin-polarised): 14 min on 16 vCPUs (AMD EPYC).", "r²SCAN single point with band energies, with its SCF unconverged, 4 runs (48 atoms, 72 k-points, spin-polarised): from 13 min (bands at 14 k-points) to 29 min (bands at 111 k-points) on 16 vCPUs (AMD EPYC), summing to 84 min.", "r²SCAN single point with band energies, 2 runs (48 atoms, 72 k-points, spin-polarised): 34 min (bands at 111 k-points) and 45 min (bands at 14 k-points) on 32 vCPUs.", "r²SCAN single point with band energies (48 atoms, 18 k-points, bands at 13 k-points, spin-polarised): 11 min on 16 vCPUs (AMD EPYC).", "r²SCAN+SOC single point with band energies, stopped by an error (48 atoms, 18 k-points, bands at 13 k-points): 56 min on 16 vCPUs (AMD EPYC).", "r²SCAN+SOC single point with band energies (48 atoms, 18 k-points, bands at 13 k-points): 54 min on 32 vCPUs (AMD EPYC).", "Together these used 200 vCPU-hours."]}}